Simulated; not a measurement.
{"formula": "NiPtSi", "space_group": "P4/nmm", "property": "band gap", "method": {"name": "HSE06, without phonons or spin–orbit coupling, but for the values that name the coupling", "program": "dft", "known_error": "In our tests HSE06 closed several narrow gaps, of up to 0.3 eV, and an optical one of 0.75 eV. A zero can also be false where the real crystal has a lower symmetry."}, "structure": {"origin_choice": 2, "cell": {"a": 3.553, "c": 6.006}, "sites": [["Ni", "2a", 0.75, 0.25, 0], ["Pt", "2c", 0.25, 0.25, 0.3632], ["Si", "2c", 0.25, 0.25, 0.7562]], "relaxed_in": "r²SCAN", "starting_structure": "a calculated one from the Open Quantum Materials Database"}, "values": {"band_gap_eV": 0.0, "band_gap_with_spin_orbit_eV": 0.0}, "measured": ["Measured on NiPtSi (P-62m): band gap 0 eV (metallic, no gap)."], "ground_state": {"method": "r²SCAN", "program": "dft", "energy_above_hull_meV_per_atom": 0, "band_gap_eV": 0.0, "band_gap_with_spin_orbit_eV": 0.0, "magnetic_order": "none"}, "notes_on_the_results": {"notes": ["When HSE06 is made self-consistent with spin–orbit coupling, there is still no gap."]}, "run_times": {"this_property": ["HSE06 single point with band energies (6 atoms, 216 k-points, bands at 4 k-points): 12 s on 16 vCPUs (AMD EPYC).", "r²SCAN+SOC single point with band energies (6 atoms, 384 k-points, with a search for the band edges over many further k-points): 10 s on 16 vCPUs (AMD EPYC).", "HSE06+SOC single point with band energies (6 atoms, 216 k-points, bands at 1 k-point): 97 s on 16 vCPUs (AMD EPYC).", "Together these used 32 vCPU-minutes."]}}